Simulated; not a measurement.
{"formula": "YbSn3", "space_group": "Pm-3m", "property": "relaxed structure and formation energy", "method": {"name": "r²SCAN", "program": "dft", "known_error": "On alloys and other crystals with few anions or none in our tests, it missed measured formation enthalpies by 0.05 eV per atom and volumes by 1.5% on average."}, "notes": ["A learned potential took the relaxation's first steps, and DFT finished it. No distortion of lower symmetry was looked for, except any that an order of spins or orbitals brings, so the crystal may be unstable against one.", "The values with spin–orbit coupling rest on a further run, with no atom moved. All the others leave it out.", "The hull is built from a list of measured and predicted phases of these elements, in the same method. Most of those were relaxed by a learned potential and then loosely by DFT, which in a few left the potential's cell as it was.", "The states at the Fermi level are averaged over about 0.1 eV.", "The formation energy is relative to fcc Yb and grey Sn.", "r²SCAN binds trivalent Yb too weakly, by about 0.6 eV for each Yb atom beyond its usual error, and divalent YbCl₂ by 0.4, in our tests against measurement. It also puts Yb's filled 4f levels too high, which narrows the gap of a compound of divalent Yb or closes it. r²SCAN puts grey tin, the reference for Sn, about 0.1 eV per atom too far below white tin, the metal (against the real difference in Mehl et al., arXiv:2010.07168). So a metal's formation energy can be about 0.1 eV too high for each Sn atom, as our fit to measured intermetallics also finds, with a wide scatter. That changes its energy above the hull only where elemental Sn is a competing phase."], "structure": {"cell": {"a": 4.683}, "sites": [["Yb", "1a", 0, 0, 0], ["Sn", "3c", 0, 0.5, 0.5]], "relaxed_in": "r²SCAN", "before_relaxation": {"source": "a measured one from the Crystallography Open Database", "space_group": "Pm-3m", "cell": {"a": 4.683}, "sites": [["Yb", "1a", 0, 0, 0], ["Sn", "3c", 0, 0.5, 0.5]]}}, "values": {"formation_energy_eV_per_atom": -0.418, "energy_above_hull_meV_per_atom": 0, "cohesive_energy_eV_per_atom": 3.37, "band_gap_eV": 0.0, "states_at_fermi_level_per_eV_per_atom": 0.3, "unenhanced_sommerfeld_coefficient_mJ_per_K2_per_mol_of_atoms": 0.7, "density_g_per_cm3": 8.56, "volume_Å3_per_atom": 25.67, "magnetic_order": "none", "formation_energy_with_spin_orbit_eV_per_atom": -0.413, "band_gap_with_spin_orbit_eV": 0.0, "states_at_fermi_level_with_spin_orbit_per_eV_per_atom": 0.38, "dimensions_of_bonding": 3, "is_polar": false, "nearest_neighbours_Å": {"Yb–Sn": 3.31}, "neighbours": {"Yb": "12 Sn at 3.31 Å [cuboctahedron]", "Sn": "4 Yb at 3.31 Å and 8 Sn at 3.31 Å [cuboctahedron]"}, "lowest_mixture_of_other_formulas": [{"formula": "Yb2Sn5", "space_group": "Cmmm", "share_of_atoms": 0.875, "formation_energy_eV_per_atom": -0.463, "structure_is_by_analogy": true}, {"formula": "Sn", "share_of_atoms": 0.125}], "energy_above_that_mixture_meV_per_atom": -13}, "measured": ["Measured at an unlisted temperature: a = 4.683 Å (Palenzona and Cirafici, Journal of the Less-Common Metals 46, 321, 1976; COD 1541075). The relaxed volume is the same.", "Measured: formation enthalpy -45.86 kcal/mol (AuCu3 type, 298 K, DTA).", "Measured: volume 28.72 Å³/atom (diffraction).", "Measured: volume 25.68 Å³/atom (diffraction)."], "notes_on_the_results": {"notes": ["Learned potentials relaxed some other structures of this formula and put them higher, and DFT didn't calculate them, so one may still be lower. The nearest are in space groups R-3m and I4/mmm, and are estimated to lie about 35 and 45 meV per atom higher.", "The relaxed crystal is itself among the listed phases, one from the Materials Project, and the Materials Project or the COD lists a sample in its space group.", "No lower state came from starting with parallel or opposed spins.", "Its electrons could fill whole bands, but these overlap the next by at least 1.80 eV."]}, "run_times": {"relaxation_and_ground_state": ["r²SCAN single point, 8 runs: from 4 s (4 atoms, 500 k-points, light settings) to 60 s (8 atoms, 250 k-points, spin-polarised, light settings) on 4 vCPUs, summing to 2.7 min.", "r²SCAN relaxation, 2 runs (4 atoms): 21 s (500 k-points, 5 steps) and 30 s (2,048 k-points, 4 steps) on 4 vCPUs (AMD EPYC).", "r²SCAN single point with band energies (4 atoms, 500 k-points, bands at 85 k-points): 9 s on 4 vCPUs (AMD EPYC).", "r²SCAN single point with density of states (4 atoms, 1,372 k-points): 14 s on 4 vCPUs (Intel Xeon).", "r²SCAN+SOC single point with density of states (4 atoms, 1,372 k-points): 18 s on 16 vCPUs (AMD EPYC).", "Together these used 20 vCPU-minutes."]}}